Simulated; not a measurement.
{"formula": "MgPd3", "space_group": "I4/mmm", "property": "plasma frequency and Fermi velocity", "method": {"name": "r²SCAN", "program": "The DFT code and BoltzTraP2 26.3.1", "known_error": "In our tests on 28 metals, its plasma frequencies missed the measured ones by 13% in the median and were mostly too high, most of all in the magnets Fe and FeSn, at 1.7 and 2.6 times the measured."}, "notes": ["BoltzTraP2 interpolated the bands from 5517 irreducible k-points. The sums over the Fermi surface are at 300 K, without spin–orbit coupling. The plasma frequency is Drude's, unscreened. All electrons are taken to have one mean free path λ, which isn't calculated. Correlations that make electrons heavier are left out.", "The remaining notes are on the crystal's structure and ground state.", "A crystal with this formula and space group has been made, but this one began from another, predicted structure, and needn't have the same arrangement of atoms."], "caution": "The crystal's structure or ground state is in some doubt; see the notes after the results.", "values": {"plasma_frequency_eV": 3.81, "rms_fermi_velocity_1e5_m_per_s": 4.31, "resistivity_times_mean_free_path_1e-16_ohm_m2": 16.7, "lowest_plasma_frequency_eV": 3.79, "highest_plasma_frequency_eV": 3.85, "resistivity_times_mean_free_path_along_best_axis_1e-16_ohm_m2": 15.8, "resistivity_times_mean_free_path_along_worst_axis_1e-16_ohm_m2": 19.0}, "structure": {"cell": {"a": 3.963, "c": 7.764}, "sites": [["Mg", "2a", 0, 0, 0], ["Pd", "2b", 0, 0, 0.5], ["Pd", "4d", 0, 0.5, 0.25]], "relaxed_in": "r²SCAN", "starting_structure": "a calculated one from the Alexandria database"}, "ground_state": {"method": "r²SCAN", "program": "dft", "energy_above_hull_meV_per_atom": 9, "magnetic_order": "none"}, "notes_on_the_results": {"notes": ["The plasma frequency is 3.79 eV in the ab plane and 3.85 along c, with a root mean square of 3.81. On their own k-mesh, these sums have 0.46 states per eV and atom at the Fermi level.", "The resistivity times λ is 15.8 × 10⁻¹⁶ Ω m² in the ab plane and 19.0 along c, with a harmonic mean of 16.7.", "The remaining notes are on the crystal's structure and ground state.", "The crystal lies 9 meV per atom above another structure of this formula, one from the Materials Project in space group I4/mmm too but with its atoms arranged differently."]}, "run_times": {"this_property": ["r²SCAN single point with band energies, 7 runs (4 atoms, 800 k-points): from 11 s (bands at 320 k-points) to 32 s (bands at 725 k-points) on 4 vCPUs, summing to 1.9 min.", "r²SCAN single point with band energies, 4 runs (4 atoms, 800 k-points): from 9 s (bands at 1,839 k-points) to 20 s (bands at 2,041 k-points) on 16 vCPUs, summing to 51 s.", "BoltzTraP2, band interpolation and Boltzmann transport, 4 runs (4 atoms, 5 bands): from 11 s (114 irreducible k-points) to 39 s (2,041 irreducible k-points) on 4 vCPUs (AMD EPYC), summing to 79 s.", "BoltzTraP2, band interpolation and Boltzmann transport (4 atoms, 5 bands, 5,517 irreducible k-points): 2.8 min on 32 vCPUs (AMD EPYC).", "Together these used 1.9 vCPU-hours."]}}